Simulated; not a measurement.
{"formula": "Mg3Ag2Sn", "space_group": "P4/mmm", "property": "orbital make-up of the electronic states", "method": {"name": "r²SCAN, with Löwdin's projections of the states", "program": "our DFT code", "known_error": "In our tests on 61 crystals, our DFT code and VASP agreed within 0.05 eV on a centre and 1 point on a share nine times in ten, but another choice of orbitals often changes a share by 10 to 60% of itself, and typically moves a centre by 0.1 eV, or by 0.3 for an early metal's d and 0.7 for a metal's p."}, "notes": ["Our DFT code projects the states on free atoms' orbitals, made orthogonal by Löwdin's method, and our own script averages over energy, so counts and shares are approximate.", "A shell's centre is the mean energy of the middle 80% of its filled states, over all its element's atoms, and its marks are the means around their 10% and 90% points. Its count includes its share of the bonds, so a formally empty shell has one too.", "Energies are from the Fermi level, and states are counted down to −12 eV, or −17 for Sn 5s and Sn 5p. A shell may have gaps between its marks, so its centre is a mean and needn't be a level. Weight in a distant band can pull a mark far out, and the centre too.", "Densities of states are of both spins, and are converged to about 5%, except beside narrow peaks and in dips. Those at the Fermi level are averaged over about 0.1 eV, so beside a steep edge they take in its tail.", "These states are calculated without spin–orbit coupling, which would split Sn 5p."], "caution": "Some of these results are doubtful; see the notes after them.", "values": {"filled_shells": {"Ag 4d": {"electrons_per_atom": 9.9, "centre_eV": -5.44, "lower_mark_eV": -6.1, "upper_mark_eV": -4.7}, "Sn 5s": {"electrons_per_atom": 1.8, "centre_eV": -7.21, "lower_mark_eV": -9.9, "upper_mark_eV": -2.2}, "Sn 5p": {"electrons_per_atom": 3.4, "centre_eV": -3.09, "lower_mark_eV": -7.0, "upper_mark_eV": -0.7}}, "states_at_the_fermi_level_per_eV_per_atom": 0.31, "mean_states_per_eV_per_atom_in_ranges_from_the_fermi_level": {"−1.5 to 0 eV": 0.31, "−0.3 to 0 eV": 0.31, "0 to 0.3 eV": 0.29, "0 to 1.5 eV": 0.33}, "shares_at_the_fermi_level_percent": {"Sn 5p": 27, "Sn 5s": 5, "Ag 4d": 3, "the rest": 65}, "states_at_the_fermi_level_per_eV_per_atom_of_its_element": {"Ag 4d": 0.027, "Sn 5s": 0.097, "Sn 5p": 0.51}}, "structure": {"cell": {"a": 3.283, "c": 11.079}, "sites": [["Mg", "1a", 0, 0, 0], ["Mg", "2g", 0, 0, 0.3012], ["Ag", "2h", 0.5, 0.5, 0.1479], ["Sn", "1d", 0.5, 0.5, 0.5]], "relaxed_in": "r²SCAN", "starting_structure": "a calculated one from the Alexandria database"}, "ground_state": {"method": "r²SCAN", "program": "our DFT code", "energy_above_hull_meV_per_atom": 55, "magnetic_order": "none"}, "notes_on_the_results": {"notes": ["Within 1.5 eV of the Fermi level the density of states, per eV and atom and averaged over about 0.1 eV, is highest (0.40) at +1.05 eV. Within 1.5 eV of the Fermi level it is lowest (0.27) at +0.25 eV.", "The rest of the states lies in shells that aren't named, such as most elements' outer s, or in no orbital, as between the atoms. At the Fermi level it is so large that the named shells are a poor description. Most metals' empty p shells aren't projected on, so their neighbours' counts and shares take in part of that weight."]}, "run_times": {"this_property": ["Our DFT code, r²SCAN single point with density of states (6 atoms, 484 k-points, 2,400-point k-mesh for the density of states): 25 s on 4 vCPUs (AMD EPYC)."]}}